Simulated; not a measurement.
{"series": "Scattering at RhAl(110), with about 8 annealed adsorbed atoms on each nm²", "what_changes": "the element", "about": "These values are gathered from the members' own records, and the series may have further members that aren't given here. A pair of members is compared in the methods that have both. The methods disagree on it if two put it in opposite orders, each by more than any stated margin, and it's otherwise too close to tell if one is within that margin. Signs are counted likewise. A percentage is null where the mean size is within the margin. Agreement between methods doesn't show that they're right.", "quantities": [{"quantity": "drift_lost", "methods_and_checks": ["Plane-wave PAW DFT in the DFT code gave the probabilities with which the face reflects each Bloch state at the Fermi level of a half-infinite crystal into each other one. Boltzmann's equation then gave what that costs a current along the face, with the crystal's own band velocities and one mean free path for all states. Nothing is fitted. Structures were relaxed in r²SCAN (with rVV10 under a sheet), in cells about 1 nm wide, but for steps and ordered layers. A learned potential first relaxed any defects and roughness, and annealed or melted any cover that was laid at random, which may have ordered. All methods share those structures. Faces and their endings were chosen by their geometry, and not by their energies. drift_lost is 0 for a face that keeps every electron's velocity along it, and 1 for a diffuse one, and it passes 1 where electrons are turned back. One minus it is the specularity that gives a thick film the same resistivity under Fuchs' boundary condition on this crystal's own Fermi surface. That isn't the one that the free-electron formula would fit, nor the share that keeps its wavevector. The added resistivity times the thickness is for one such face on a film that is much thicker than the mean free path, and doesn't depend on that path. Both are means over the current's directions in the face, unless one is named. A point defect's cross-section is the rise in drift_lost over the flat bare face's, times the area for each defect. The atoms are frozen. Left out are roughness on scales beyond the cell, any conduction by surface states or by a covering layer itself, collisions while an electron lingers at the face, and a thin film's own quantised bands. This method missed its lab check. The main method differed from 14 measured rises in resistivity of thin single-crystal films, of 6 elemental metals, by a factor of 1.8 on average (all too low), with a guessed roughness or cover and the other face diffuse. In the one magnet it was over fourfold too low. It differed from 12 measured effects of covering or roughening a face by a factor of 2.0 on average, and on differences between one metal's covers did hardly better than predicting none. Nearly all of those measurements are from one laboratory. No compound has a firm check. Earlier calculations of scattering at faces missed too. For adsorbates in eight small cells, a cutoff of 570 eV, a thicker slab and a denser self-consistent mesh each moved drift_lost by at most 1.5%, four times the summed k-points by at most 3% (but one bare face's by 7%), and a deeper and finer relaxation by at most 6%. Cells 1.5 times as wide moved it by at most 3% for four rough faces and by +13% for an oxidised one, and raised four lone adsorbates' cross-sections by 0 to 23%. A smearing of 0.2 eV can itself change a face's reflections. Quantum wave packets, in tight-binding models fitted to DFT, were run on wide unrelaxed films 4 to 10 nm thick, with a lifetime of 15 fs. Their rise over the bulk's resistivity was the following multiple of this model's for the same finite film: 1.07 to 1.4 for rough Cu(111) and Cu(100), 1.4 to 1.6 for rough Rh(111), 1.6 to 2.4 for rough Mo(100), 0.8 to 0.9 for flat Cu(111), 1.2 to 1.3 for flat Rh(111), and 1.6 to 1.9 for flat Mo(100). On flat Cu(100) they gave a rise of 2 to 4%, where this model gives under 0.5%."], "members": [{"member": "flat and bare", "r²SCAN": 0.102, "PBEsol": 0.102, "LAK": 0.1}, {"member": "about 8 C atoms on each nm², laid at random and annealed", "note": "Its two samples' drift_lost differs by 0.09. Its own record has a doubt."}, {"member": "about 8 F atoms on each nm², laid at random and annealed", "note": "Its own record has a doubt."}, {"member": "about 8 H atoms on each nm², laid at random and annealed", "note": "Its two samples' drift_lost differs by 0.11. Its own record has a doubt."}, {"member": "about 8 N atoms on each nm², laid at random and annealed", "note": "Of the 8 atoms that were laid on each sample, only 8 and 4 stayed. Its two samples' drift_lost differs by 0.08. Its own record has a further doubt."}, {"member": "about 8 O atoms on each nm², laid at random and annealed", "note": "Its two samples' drift_lost differs by 0.10. Its own record has a doubt."}]}]}